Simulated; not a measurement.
{"formula": "NaCoNp2S4", "space_group": "Cmcm", "property": "orbital make-up of the electronic states", "method": {"name": "r²SCAN, with Löwdin's projections of the states", "program": "our DFT code", "known_error": "In our tests on 61 crystals, our DFT code and VASP agreed within 0.05 eV on a centre and 1 point on a share nine times in ten, but another choice of orbitals often changes a share by 10 to 60% of itself, and typically moves a centre by 0.1 eV, or by 0.3 for an early metal's d and 0.7 for a metal's p."}, "notes": ["Our DFT code projects the states on free atoms' orbitals, made orthogonal by Löwdin's method, and our own script averages over energy, so counts and shares are approximate.", "A shell's centre is the mean energy of the middle 80% of its filled states, over all its element's atoms, and its marks are the means around their 10% and 90% points. Its count includes its share of the bonds, so a formally empty shell has one too.", "Energies are from the valence-band top, and states are counted down to −12 eV, or −17 for Np 6d and S 3p. A shell may have gaps between its marks, so its centre is a mean and needn't be a level. Weight in a distant band can pull a mark far out, and the centre too.", "In reality the 5f states of Np are much changed by spin–orbit coupling and by correlation, which are left out, so their figures are only a rough guide.", "The shares of the highest filled and the lowest empty state are means over any states that are degenerate with them. Those within 0.3 eV can differ, since a flatter band nearby can outweigh that state.", "The rest of the states lies in shells that aren't named, such as most elements' outer s, or in no orbital, as between the atoms. Most metals' empty p shells aren't projected on, so their neighbours' counts and shares take in part of that weight.", "The d shell of Np is wide enough to take in part of the neighbours' states, so its weight in the filled states can be too high.", "The remaining notes are on the crystal's structure and ground state.", "A partly filled 5f shell has several states in r²SCAN, and a calculation can end in one that is up to 0.1 eV per atom above the lowest, with another gap and another ranking of the magnetic orders.", "The ground state's moments on neptunium are the spins alone, without the orbital moments that spin–orbit coupling brings. The real moments on neptunium, and their order, may be quite different, or they may vanish.", "r²SCAN puts the filled 5f levels of neptunium too high and the empty ones too low, so the real gap may be much wider than r²SCAN's. Spin–orbit coupling, which is left out, splits the 5f bands of neptunium, and may change the band gap markedly.", "r²SCAN can choose the wrong magnetic order, or give one to a crystal that really has none.", "r²SCAN puts the magnetic metals Cr, Fe and Co too low in energy beside many of their compounds, so this crystal's energy above the hull may be too high."], "values": {"filled_shells": {"Co 3d": {"electrons_per_atom": 7.7, "centre_eV": -2.41, "lower_mark_eV": -4.8, "upper_mark_eV": -0.9}, "Np 6d": {"electrons_per_atom": 2.1, "centre_eV": null, "lower_mark_eV": null, "upper_mark_eV": -1.3}, "Np 5f": {"electrons_per_atom": 4.2, "centre_eV": -0.94, "lower_mark_eV": -2.5, "upper_mark_eV": -0.5}, "S 3p": {"electrons_per_atom": 4.7, "centre_eV": -4.05, "lower_mark_eV": -5.4, "upper_mark_eV": -2.4}}, "shares_within_0.3_eV_of_the_valence_band_top_percent": {"Np 5f": 55, "Co 3d": 20, "S 3p": 16, "Np 6d": 7, "the rest": 2}, "shares_within_0.3_eV_of_the_conduction_band_bottom_percent": {"Np 6d": 50, "Np 5f": 27, "Co 3d": 10, "S 3p": 8, "the rest": 5}, "shares_of_the_highest_filled_state_percent": {"Np 5f": 60, "S 3p": 25, "Co 3d": 12, "Np 6d": 3, "the rest": 1}, "shares_of_the_lowest_empty_state_percent": {"Np 6d": 54, "Np 5f": 21, "Co 3d": 10, "S 3p": 9, "the rest": 6}}, "structure": {"cell": {"a": 3.966, "b": 13.394, "c": 13.922}, "sites": [["Na", "4c", 0, 0.0963, 0.25], ["Co", "4c", 0, 0.8273, 0.25], ["Np", "8f", 0, 0.365, 0.0639], ["S", "4a", 0, 0, 0], ["S", "4c", 0, 0.4339, 0.25], ["S", "8f", 0, 0.27, 0.6177]], "relaxed_in": "r²SCAN", "starting_structure": "a calculated one from the Alexandria database"}, "ground_state": {"method": "r²SCAN", "program": "our DFT code", "energy_above_hull_meV_per_atom": 85, "magnetic_order": "antiferromagnetic"}, "notes_on_the_results": {"notes": ["Part of Np 6d lies far down, among the s bands, which pull its lower mark down to −13.6 eV, and can pull its centre too, which comes out at −5.05 eV, so neither is given as a value."]}, "run_times": {"this_property": ["Our DFT code, r²SCAN single point with density of states, 2 runs (32 atoms, 280-point k-mesh for the density of states, spin-polarised): 5.1 min (72 k-points) and 19 min (99 k-points) on 16 vCPUs (Intel Xeon)."]}}